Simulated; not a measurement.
{"formula": "Cu8Al2Ge", "space_group": "C2/m", "property": "relaxed structure and formation energy", "method": {"name": "r²SCAN", "program": "dft", "known_error": "On alloys and other crystals with few anions or none in our tests, it missed measured formation enthalpies by 0.05 eV per atom and volumes by 1.5% on average. Its competing phases and elements may have used any of our builds. Put on one zero, their energies agreed within 0.13 meV per atom in nine of ten, but about one magnetic run in fifty ended in another state."}, "notes": ["A learned potential took the relaxation's first steps, and DFT finished it. No distortion of lower symmetry was looked for, except any that an order of spins or orbitals brings, so the crystal may be unstable against one.", "The hull is built from a list of measured and predicted phases of these elements, in the same method. Most of those were relaxed by a learned potential and then loosely by DFT, which in a few left the potential's cell as it was.", "In our tests the cohesive energies of 22 transition metals missed by 0.4 eV per atom on average, and a compound carries its elements' errors in proportion.", "The states at the Fermi level are averaged over about 0.1 eV.", "A label such as Cu1 counts that element's sites, in the structure's order.", "The formation energy is relative to fcc Cu, fcc Al and diamond Ge.", "Our list of phases has no other structure of this formula, so none was compared."], "values": {"formation_energy_eV_per_atom": -0.106, "energy_above_hull_meV_per_atom": 42, "cohesive_energy_eV_per_atom": 3.94, "band_gap_eV": 0.0, "states_at_fermi_level_per_eV_per_atom": 0.26, "unenhanced_sommerfeld_coefficient_mJ_per_K2_per_mol_of_atoms": 0.61, "density_g_per_cm3": 7.82, "volume_Å3_per_atom": 12.26, "magnetic_order": "none", "dimensions_of_bonding": 3, "is_polar": false, "nearest_neighbours_Å": {"Cu–Al": 2.5, "Cu–Cu": 2.53, "Cu–Ge": 2.54}, "neighbours": {"Cu1": "3 Al (2 at 2.54 and 1 at 2.66 Å), 1 Ge at 2.54 Å and 8 Cu at 2.54 to 2.66 Å [cuboctahedron]", "Cu2": "1 Ge at 2.54 Å, 3 Al (1 at 2.54 and 2 at 2.56 Å) and 8 Cu at 2.55 to 2.61 Å [cuboctahedron]", "Cu3": "7 Cu at 2.55 to 2.62 Å, 3 Al (2 at 2.57 and 1 at 2.58 Å) and 2 Ge at 2.62 Å [cuboctahedron]", "Cu4": "1 Al at 2.50 Å, 9 Cu at 2.53 to 2.66 Å and 2 Ge at 2.61 Å [cuboctahedron]", "Al": "10 Cu at 2.50 to 2.66 Å and 2 Al at 2.78 Å [cuboctahedron]", "Ge": "12 Cu (4 at 2.54, 4 at 2.61 and 4 at 2.62 Å) [cuboctahedron]"}, "shortest_distances_of_other_pairs_Å": {"Al–Ge": 3.62, "Ge–Ge": 3.72}, "lowest_mixture_of_other_formulas": [{"formula": "Cu10Al3", "space_group": "P6_3/m", "share_of_atoms": 0.473, "formation_energy_eV_per_atom": -0.188, "structure_is_by_analogy": true}, {"formula": "Cu5Al", "space_group": "P-62m", "share_of_atoms": 0.436, "formation_energy_eV_per_atom": -0.137, "structure_is_from": "Alexandria"}, {"formula": "Ge", "share_of_atoms": 0.091}], "energy_above_that_mixture_meV_per_atom": 42}, "structure": {"cell": {"a": 12.995, "b": 3.723, "c": 5.829, "beta": 106.96}, "sites": [["Cu", "4i", 0.0921, 0, 0.4496], ["Cu", "4i", 0.1793, 0, 0.9085], ["Cu", "4i", 0.3585, 0, 0.8138], ["Cu", "4i", 0.4587, 0, 0.2752], ["Al", "4i", 0.2798, 0, 0.3538], ["Ge", "2a", 0, 0, 0]], "relaxed_in": "r²SCAN", "before_relaxation": {"source": "a calculated one from the Alexandria database", "space_group": "C2/m", "cell": {"a": 13.216, "b": 3.742, "c": 5.91, "beta": 106.97}, "sites": [["Cu", "4i", 0.0927, 0, 0.4513], ["Cu", "4i", 0.1799, 0, 0.91], ["Cu", "4i", 0.3587, 0, 0.8118], ["Cu", "4i", 0.4577, 0, 0.2747], ["Al", "4i", 0.2792, 0, 0.3538], ["Ge", "2a", 0, 0, 0]]}}, "notes_on_the_results": {"notes": ["The relaxed crystal is itself among the listed phases, one from Alexandria.", "No lower state came from starting with parallel spins."]}, "run_times": {"relaxation_and_ground_state": ["The learned potential PET-MAD, first guess at the structure, which DFT may not use (11 atoms): 15 s on 4 vCPUs (AMD EPYC).", "r²SCAN single point, 2 runs (11 atoms): 10 s (240 k-points, light settings) and 15 s (72 k-points, spin-polarised) on 4 vCPUs.", "r²SCAN single point, 3 runs (11 atoms): from 14 s (240 k-points, spin-polarised, light settings) to 21 s (768 k-points) on 16 vCPUs (Intel Xeon), summing to 54 s.", "r²SCAN relaxation, 2 runs (11 atoms): 11 s (336 k-points, 8 steps) and 39 s (768 k-points, 6 steps) on 16 vCPUs (AMD EPYC).", "r²SCAN single point with band energies (11 atoms, 384 k-points, bands at 463 k-points): 33 s on 16 vCPUs (Intel Xeon).", "Together these used 39 vCPU-minutes."]}}